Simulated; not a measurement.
{"material": "amorphous Ge₅₀Sb₅Se₂₇Te₁₈", "family": "selector and phase-change alloys", "design": {"base": "Ge", "second": "Te", "second_percent": 18, "third": "Sb", "third_percent": 5, "fourth": "Se", "fourth_percent": 27}, "nominal_atomic_percent": {"Ge": 50.0, "Sb": 5.0, "Se": 27.0, "Te": 18.0}, "method": "One cell of this glass, which learned potentials quenched from the melt and DFT then relaxed. One cell's values scatter about the glass's. The melts were cooled under a load, which was chosen to bring six trial glasses near their measured densities. So fast a quench leaves more disorder than a real glass has, and the composition may really crystallise or unmix. VASP then calculated the cells in r²SCAN+rVV10 at one k-point, without spin. A cell counts as relaxed if no force is over 0.15 eV/Å. A learned potential proposes how the ions follow a strain or a field, and directions in which it slides are pinned. That can leave one cell's modulus a fifth too high. The moduli are Voigt's averages, an upper bound. Neighbours are counted within 0.4 Å of the sum of their covalent radii but not across four-membered rings, and their means are over the atoms. The mean bond length averages each kind of bond's median. The formation energy is from the elements' crystals and molecules, whose runs had their own cutoff and k-meshes, with no correction. The electrons' responses are plain r²SCAN's. The spectrum is of independent electrons on a finer mesh, with the empty bands raised by HSE06's shift. Tauc's line is fitted where α is 100,000 to 400,000 per cm. The index is at 1550 nm, from that spectrum alone. The index leaves out the defects' absorption, below the Tauc gap or under 0.25 eV in r²SCAN. A nearly gapless cell's index can be a fifth from the others'.", "check_against_measurements": {"summary": "Against measurements on chalcogenide films and glasses, this method's mean error, and its root-mean-square error in a change, were: density 3% low and 4% (32 cases, and 1 with no value); Young's modulus 14% low and 20% (32 cases); index 7% high and 11% (18 cases); dielectric constant κ 4% high and 24% (8 cases, and 2 with no value); Tauc gap 22% low and 29% (27 cases). Over amorphous materials of all sorts, they were 1% high and 2% for 50 bond lengths, and 1% high and 13% for 53 coordination numbers. Between like materials the Tauc gap did no better than predicting no change. There were too few cases to judge dielectric constant κ. No formation energy or thermal conductivity was compared.", "properties": {"density": {"bar": "met", "least_change_taken_as_resolved": "10%"}, "Young's modulus": {"bar": "missed, with an error in a change of 20%, against a bar of 13% and 44% for predicting no change", "least_change_taken_as_resolved": "22%"}, "refractive index": {"bar": "missed, with an error in a change of 11%, against a bar of 3.5% and 22% for predicting no change", "least_change_taken_as_resolved": "13%"}, "mean bond length": {"bar": "missed, with an error in a change of 2.7% among films, against a bar of 2% and 22% for predicting no change", "least_change_taken_as_resolved": "4%"}, "mean coordination number": {"bar": "missed, with an error in a change of 13% (15% among films), against a bar of 10% and 69% for predicting no change", "least_change_taken_as_resolved": "17%"}}, "failed": {"Tauc gap, between like materials": "an error in a change of 29%, against a bar of 9% and 24% for predicting no change"}}, "atoms_in_the_cell": {"Ge": 50, "Sb": 6, "Se": 27, "Te": 18}, "density_g_per_cm3": 5.146, "youngs_modulus_gpa": 29.515, "mean_coordination": 3.03, "mean_bond_length_angstrom": 2.577, "formation_energy_ev_per_atom": -0.012, "bulk_modulus_gpa": 23.75, "shear_modulus_gpa": 11.414, "failures": [], "structure_from_the_learned_potential": {"cubic_cell_side_angstrom": 14.133, "positions_angstrom": {"Ge": [[13.872, 12.501, 7.234], [7.104, 7.774, 4.512], [12.47, 5.331, 12.458], [4.878, 5.471, 2.463], [7.93, 0.643, 3.635], [0.355, 5.405, 13.974], [12.934, 3.236, 11.205], [10.467, 5.318, 8.721], [10.042, 13.651, 7.964], [4.588, 2.798, 11.344], [2.671, 0.912, 9.174], [1.558, 13.457, 5.649], [13.728, 3.728, 8.908], [11.203, 13.144, 10.055], [5.447, 9.719, 2.14], [10.32, 4.128, 13.133], [0.999, 6.768, 6.395], [7.84, 11.678, 12.79], [8.854, 8.413, 13.043], [8.98, 1.086, 13.47], [13.008, 9.977, 1.609], [10.703, 7.331, 3.539], [4.777, 11.923, 3.248], [5.123, 10.848, 6.897], [1.542, 2.666, 7.889], [4.062, 12.066, 13.354], [7.05, 12.636, 4.426], [10.009, 1.676, 4.415], [13.914, 11.573, 11.983], [8.584, 13.888, 1.432], [0.028, 1.461, 12.545], [2.515, 9.425, 8.847], [2.688, 3.007, 4.788], [6.621, 4.372, 11.175], [9.773, 1.735, 6.88], [9.076, 11.107, 4.4], [2.678, 6.176, 9.504], [10.667, 13.556, 12.491], [11.698, 6.767, 10.437], [13.711, 6.618, 1.927], [8.054, 4.453, 8.979], [2.642, 4.168, 13.94], [7.794, 4.382, 13.403], [2.112, 0.424, 11.561], [11.11, 3.581, 2.967], [4.466, 9.461, 13.925], [2.144, 9.63, 0.842], [6.152, 2.264, 3.217], [8.195, 5.488, 5.241], [0.243, 10.227, 8.1]], "Sb": [[11.814, 13.865, 4.044], [7.994, 12.094, 8.703], [8.059, 8.159, 8.758], [11.37, 12.087, 6.288], [13.0, 9.418, 10.291], [4.52, 6.818, 13.448]], "Se": [[10.772, 2.344, 0.587], [2.096, 8.248, 10.886], [3.197, 7.689, 7.363], [6.891, 9.654, 12.086], [0.122, 9.581, 13.557], [9.314, 5.333, 2.824], [4.686, 10.44, 9.196], [10.294, 12.337, 2.47], [3.983, 1.011, 12.938], [7.639, 2.608, 7.466], [10.926, 10.785, 9.457], [2.368, 3.871, 11.366], [6.802, 12.364, 0.735], [4.917, 1.622, 9.307], [7.116, 9.497, 6.288], [0.839, 8.605, 2.727], [6.655, 6.112, 7.847], [11.684, 7.823, 1.168], [13.903, 8.93, 6.197], [0.673, 1.893, 5.76], [10.15, 11.282, 13.157], [9.16, 6.852, 11.074], [2.78, 13.156, 7.793], [4.805, 7.764, 3.703], [5.934, 4.327, 4.488], [0.003, 6.081, 8.797], [2.171, 12.093, 11.56]], "Te": [[10.388, 2.661, 10.87], [2.376, 12.199, 1.423], [10.259, 7.475, 7.104], [13.586, 13.977, 9.435], [3.904, 0.954, 3.667], [11.732, 3.58, 7.091], [7.179, 6.696, 0.348], [0.436, 2.757, 0.683], [3.227, 10.777, 5.15], [8.105, 9.322, 2.546], [6.16, 2.764, 0.633], [12.876, 5.776, 4.251], [7.306, 13.548, 11.046], [5.391, 6.666, 10.77], [13.024, 13.529, 13.797], [2.265, 4.954, 3.091], [3.43, 4.184, 7.014], [6.143, 13.296, 6.834]]}}, "structure_relaxed_by_dft": {"cubic_cell_side_angstrom": 14.156, "positions_angstrom": {"Ge": [[13.852, 12.482, 7.171], [7.142, 7.837, 4.426], [12.662, 5.448, 12.344], [4.972, 5.297, 2.441], [7.972, 0.576, 3.687], [0.52, 5.452, 13.81], [12.89, 3.252, 11.25], [10.449, 5.405, 8.823], [10.065, 13.696, 8.098], [4.511, 2.793, 11.244], [2.66, 0.821, 9.127], [1.592, 13.374, 5.624], [13.659, 3.561, 8.902], [11.294, 13.052, 10.141], [5.513, 9.832, 2.153], [10.329, 4.698, 13.227], [1.012, 6.829, 6.179], [7.889, 11.747, 12.86], [8.795, 8.327, 13.01], [9.154, 1.35, 13.549], [13.044, 9.89, 1.657], [10.762, 7.255, 3.462], [4.917, 12.068, 3.248], [5.17, 10.763, 6.824], [1.479, 2.572, 7.87], [3.748, 12.342, 13.757], [7.182, 12.512, 4.434], [9.971, 1.656, 4.554], [13.853, 11.557, 12.086], [8.802, 14.034, 1.472], [0.024, 1.5, 12.543], [2.53, 9.376, 8.716], [2.706, 2.951, 4.825], [6.523, 4.293, 11.35], [9.741, 1.762, 7.022], [9.207, 11.001, 4.341], [2.798, 6.1, 9.45], [10.712, 13.651, 12.569], [12.251, 6.757, 10.15], [13.779, 6.568, 1.732], [8.016, 4.465, 9.149], [2.811, 4.274, 13.634], [7.625, 4.036, 13.682], [2.013, 0.362, 11.497], [11.018, 3.527, 3.013], [4.457, 9.671, 13.987], [2.125, 9.729, 0.929], [6.146, 2.16, 3.358], [8.183, 5.58, 5.379], [0.26, 10.215, 8.013]], "Sb": [[11.852, 13.926, 4.119], [8.005, 12.15, 8.834], [8.094, 8.205, 8.822], [11.313, 12.136, 6.339], [13.238, 9.392, 10.267], [4.436, 6.958, 13.665]], "Se": [[11.007, 2.658, 0.492], [1.987, 8.181, 10.745], [3.179, 7.689, 7.174], [6.849, 9.734, 12.196], [0.139, 9.532, 13.62], [9.245, 5.296, 2.92], [4.733, 10.317, 9.127], [10.441, 12.381, 2.458], [3.864, 1.009, 12.874], [7.606, 2.65, 7.531], [11.031, 10.704, 9.503], [2.286, 3.896, 11.115], [6.96, 12.6, 0.759], [4.901, 1.544, 9.256], [7.201, 9.544, 6.23], [0.841, 8.474, 2.705], [6.633, 6.173, 7.977], [11.709, 7.729, 1.066], [13.837, 8.912, 6.122], [0.646, 1.853, 5.71], [10.195, 11.331, 13.196], [9.233, 6.968, 10.957], [2.822, 13.081, 7.772], [4.873, 7.898, 3.627], [5.932, 4.223, 4.6], [0.032, 5.91, 8.643], [2.14, 12.07, 11.704]], "Te": [[10.288, 2.95, 11.035], [1.927, 12.237, 1.668], [10.221, 7.529, 7.064], [13.627, 13.934, 9.379], [3.92, 0.792, 3.91], [11.698, 3.604, 7.081], [7.106, 6.602, 0.341], [0.667, 2.839, 0.571], [3.261, 10.862, 5.068], [8.193, 9.351, 2.408], [5.513, 2.818, 0.932], [12.973, 5.621, 4.025], [7.271, 13.63, 11.151], [5.252, 6.622, 10.982], [13.016, 13.69, 13.918], [2.315, 4.855, 3.059], [3.352, 4.182, 7.07], [6.216, 13.2, 6.834]]}}, "run_times": ["melt and quench on a learned NEP in LAMMPS, and an anneal on PET-MAD-S 1.6, 6 runs (99 to 101 atoms): 821 to 1,364 s each on 4 vCPUs (AMD EPYC, Intel Xeon).", "r²SCAN+rVV10 relaxation in VASP, 6 runs (99 to 101 atoms): 449 to 1,294 s each on 16 vCPUs (AMD EPYC, Intel Xeon).", "r²SCAN response to a field in VASP, 4 runs (99 to 101 atoms): 2,152 to 3,911 s each on 16 vCPUs (AMD EPYC, Intel Xeon).", "r²SCAN+rVV10 force constants in VASP, 4 runs (99 to 101 atoms): 533 to 752 s each on 16 vCPUs (AMD EPYC, Intel Xeon).", "r²SCAN+rVV10 elastic constants in VASP, 6 runs (99 to 101 atoms): 641 to 1,041 s each on 16 vCPUs (AMD EPYC, Intel Xeon).", "HSE06 levels in VASP, 4 runs (99 to 101 atoms): 142 to 230 s each on 16 vCPUs (AMD EPYC, Intel Xeon).", "r²SCAN optical spectrum in VASP, 4 runs (99 to 101 atoms): 441 to 680 s each on 16 vCPUs (AMD EPYC, Intel Xeon)."]}